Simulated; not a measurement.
{"formula": "VO", "space_group": "Pmmn", "property": "the band gap in LAK, TASK, mTASK or HLE17, semilocal stand-ins for a hybrid", "method": {"name": "a meta-GGA made for gaps, starting from the crystal as relaxed in r²SCAN+U (U = 1 eV on V)", "program": "VASP 6.6.1", "settings": {"functional": "HLE17"}, "run_in": "HLE17", "in_general": "Each meta-GGA is self-consistent on the ground state's structure and magnetic order, without spin–orbit coupling. In our tests against measured gaps, mean errors for s–p semiconductors and wide-gap insulators were: TASK +0.1 and −0.5 eV, mTASK +0.4 and +0.5, LAK −0.2 and −2.4, HLE17 −0.3 and −1.7, and r²SCAN −0.6 and −2.5. All were low for oxides with empty d shells, and TASK averaged −0.7 in oxides and fluorides. VASP gives the levels, and our own scripts find the band edges. Any check in GPAW calls Libxc through a wrapper of our own for LAK and HLE17, and makes some of its PAW files afresh.", "caveats": ["HLE17's authors scaled its exchange and correlation empirically, partly to match semiconductors' measured band gaps, and this crystal may have been among those used.", "Real VO has many of both its V and its O sites empty. This is the ideal structure, with none empty."]}, "values": {"band_gap_in_HLE17_in_eV": 1.79, "excess_of_the_least_direct_gap_over_the_band_gap_in_HLE17_in_eV": 0.36}, "structure": {"origin_choice": 2, "cell": {"a": 3.149, "b": 4.299, "c": 2.958}, "sites": [["V", "2a", 0.25, 0.25, 0.2146], ["O", "2b", 0.25, 0.75, 0.2819]], "relaxed_in": "r²SCAN+U (U = 1 eV on V)", "starting_structure": "a calculated one from the Materials Project"}, "notes_on_the_results": {"notes": ["Band gap in HLE17, by VASP, on the structure and in the magnetic order that r²SCAN+U gave: 1.79 eV, indirect. The least direct gap is 2.14 eV. That is in the zone of the magnetic cell, which is twice as large as the crystal's primitive cell and folds its bands.", "Band gap in r²SCAN+U itself, by our DFT code in the ground state: 2.28 eV, indirect.", "Moments within atomic spheres in HLE17: V 2.30 μB (r²SCAN+U has 2.17)."]}, "run_times": {"this_calculation": ["VASP, HLE17 ground state and band-edge search, including its r²SCAN start (8 atoms, 120 k-points, spin-polarised): 10 min on 16 vCPUs (AMD EPYC)."]}}